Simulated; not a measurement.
{"formula": "HfRhIrZn", "space_group": "F-43m", "property": "electron–phonon coupling and superconductivity", "method": {"name": "Harmonic phonons and their coupling to the electrons by linear response in r²SCAN, without spin–orbit coupling, and then the isotropic Eliashberg equations, with an assumed μ* of 0.13, the conventional value (arXiv:cond-mat/9604124), which we take at the phonons' root mean square energy", "program": "dft", "known_error": "In our tests on 39 superconductors it gave 0.3 to 5.5 times the measured transition temperature, and typically 1.3 times, on 20 its λ was typically 1.5 times the value inferred from experiment, and a few metals that hardly superconduct, or don't, got transitions of up to 12 K."}, "notes": ["The mesh of phonons stands for a supercell 13 Å wide. The electrons' smearing of 0.4 eV, with which the phonons were calculated, can hide a weak charge-density wave. For the sums over the Fermi surface, the phonons and their coupling were interpolated onto a much denser mesh.", "Spin–orbit coupling is left out, which may matter with Ir.", "A transition temperature of zero means that none was found down to 0.1 K."], "caution": "Some of these results are doubtful; see the notes after them.", "values": {"electron_phonon_coupling_lambda": 0.06, "lambda_by_the_element_that_moves": {"Hf": 0.02, "Rh": 0.01, "Ir": 0.02, "Zn": 0.01}, "three_lowest_branches_share_of_lambda_percent": 54, "most_strongly_coupled_share_of_the_zone_that_gives_half_of_lambda_percent": 25, "superconducting_temperature_K": 0.0, "superconducting_temperature_at_other_mu_star_K": {"0.10": 0, "0.16": 0}, "superconducting_temperature_anisotropic_K": 0.0, "sommerfeld_coefficient_with_phonon_enhancement_mJ_per_K2_per_mol_of_formula_units": 0.97, "states_of_both_spins_at_fermi_level_per_eV_per_atom": 0.1, "plasma_energy_eV": 2.7, "root_mean_square_fermi_speed_1e6_m_per_s": 0.66, "coupling_weighted_logarithmic_mean_phonon_energy_meV": 14, "coupling_weighted_root_mean_square_phonon_energy_meV": 16, "lambda_times_mean_square_phonon_energy_meV2": 16, "phonon_energy_below_which_half_of_lambda_lies_meV": 14, "highest_phonon_energy_meV": 26}, "structure": {"cell": {"a": 6.251}, "sites": [["Hf", "4a", 0, 0, 0], ["Rh", "4c", 0.25, 0.25, 0.25], ["Ir", "4d", 0.75, 0.75, 0.75], ["Zn", "4b", 0.5, 0.5, 0.5]], "relaxed_in": "r²SCAN", "starting_structure": "a calculated one from the Alexandria database"}, "ground_state": {"method": "r²SCAN", "program": "dft", "energy_above_hull_meV_per_atom": 0, "magnetic_order": "none"}, "notes_on_the_results": {"notes": ["The density of states is averaged over much less than 0.1 eV, and a mean over that range differs from it.", "With an eighth of the points on the mesh for the Fermi surface, λ comes out 2% higher. The full mesh's density of states is within 3% of the converged one. The phonons' own mesh wasn't refined. The phonons were calculated directly at none of the wavevectors that would double the primitive cell, so an instability there could be missed."]}, "run_times": {"this_property": ["r²SCAN single point (4 atoms, 5×5×5 k-mesh): 5 s on 4 vCPUs (Intel Xeon).", "r²SCAN relaxation, 2 runs (4 atoms, 2 steps): 8 s (9×9×9 k-mesh) and 13 s (15×15×15 k-mesh) on 4 vCPUs (Intel Xeon).", "r²SCAN DFPT electron–phonon coupling with its ground state, Boltzmann resistivity and Eliashberg equations (4 atoms, 9×9×9 k-mesh, 3×3×3 q-mesh, 22×22×22 fine k- and q-mesh): 9.3 min on 16 vCPUs (Intel Xeon).", "Together these used 2.5 vCPU-hours."]}}